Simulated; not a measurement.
{"formula": "BaNi2(AsO4)2", "space_group": "R-3", "property": "electronic permittivity and Born charges", "method": {"name": "HSE06 perturbation theory, with the ions held, on the structure from r²SCAN+U (U = 2.4 eV on Ni), in its magnetic order and averaged over that order's domains", "program": "dft", "known_error": "In our tests of HSE06 on 15 magnetic insulators, beside four in which it gave no value or didn't finish, the electronic permittivity was typically 6% from the measured one, and no crystal's mean error was much over 10%, except in two compounds of Eu, whose values were 20 and 51% too high."}, "notes": ["The indices and the reflectance, at normal incidence, hold well below the gap and above the vibrations, and the polarisability is by Clausius and Mossotti's relation. A single permittivity is a mean over directions, and the single index and the reflectance follow from the mean electronic permittivity. The principal indices are listed lowest first, and the birefringence is their spread.", "Tensors have x along a and y in the plane of a and b, and a Born tensor is that of the atom at its site's listed position, with a row for each direction of the field. An element's sites are numbered in the structure's order.", "The structure's stability wasn't tested in HSE06.", "The remaining notes are on the crystal's structure and ground state.", "In our tests on oxides of divalent Mn or Ni, the gap in r²SCAN with a U was mostly too narrow, by up to 1.8 eV.", "r²SCAN+U can choose the wrong magnetic order, or give one to a crystal that really has none."], "caution": "Some of these results are doubtful; see the notes after them.", "structure": {"cell": {"a": 4.961, "c": 23.681}, "sites": [["Ba", "3a", 0, 0, 0], ["Ni", "6c", 0, 0, 0.1688], ["As", "6c", 0, 0, 0.4268], ["O", "6c", 0, 0, 0.3566], ["O", "18f", 0.0099, 0.3341, 0.1157]], "relaxed_in": "r²SCAN+U (U = 2.4 eV on Ni)", "starting_structure": "a measured one from the Crystallography Open Database"}, "values": {"electronic_permittivity": 3.33, "refractive_index": 1.83, "principal_refractive_indices": [1.789, 1.844, 1.844], "birefringence": 0.056, "reflectance_below_the_gap": 0.085, "electronic_polarisability_Å3_per_formula_unit": 17.6, "electronic_permittivity_tensor": [[3.4, 0, 0], [0, 3.4, 0], [0, 0, 3.2]], "born_charges_e": [{"site": "Ba", "mean": 2.76, "tensor": [[2.75, 0.03, 0], [-0.03, 2.75, 0], [0, 0, 2.78]]}, {"site": "Ni", "mean": 2.12, "tensor": [[2.28, 0.01, 0], [-0.01, 2.28, 0], [0, 0, 1.82]]}, {"site": "As", "mean": 3.51, "tensor": [[3.51, -0.04, 0], [0.04, 3.51, 0], [0, 0, 3.51]]}, {"site": "O1", "mean": -1.69, "tensor": [[-1.5, 0, 0], [0, -1.5, 0], [0, 0, -2.07]]}, {"site": "O2", "mean": -1.77, "tensor": [[-1.65, -0.31, 0.36], [-0.32, -2.12, 0.5], [0.31, 0.42, -1.55]]}]}, "ground_state": {"method": "r²SCAN+U", "program": "dft", "energy_above_hull_meV_per_atom": 0, "magnetic_order": "antiferromagnetic"}, "notes_on_the_results": {"notes": ["The field's k-mesh was a little too coarse. So HSE06's response is corrected by half of the change that PBEsol+U shows from that mesh to a converged one, since HSE06's electronic permittivity changed by about that share in our tests. Uncorrected, the mean electronic permittivity is 3.32."]}, "run_times": {"this_property": ["HSE06 single point (26 atoms, 12 k-points, spin-polarised): 3.0 min on 16 vCPUs (AMD EPYC).", "HSE06 DFPT permittivity and Born charges with their ground state (26 atoms, 12 k-points, spin-polarised): 19 min on 32 vCPUs (AMD EPYC).", "PBEsol+U single point, 2 runs (26 atoms, spin-polarised): 10 s (36 k-points) and 81 s (128 k-points) on 16 vCPUs.", "PBEsol+U single point with band energies, 2 runs (26 atoms, 128 k-points, spin-polarised): 22 s (bands at 7 k-points) and 1.7 min (bands at 136 k-points) on 16 vCPUs.", "PBEsol+U DFPT permittivity and Born charges with their ground state, 2 runs (26 atoms, spin-polarised): 98 s (12 k-points) and 4.0 min (36 k-points, 96-point k-mesh for the field's response in a reduced basis) on 16 vCPUs (AMD EPYC).", "Together these used 14 vCPU-hours."]}}